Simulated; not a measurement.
{"formula": "Ba2Mg3In5", "space_group": "P-4m2", "property": "surface energy and work function", "of": {"face": "(0 0 1)", "terminations": ["half a plane of Ba, with In at 1.49 Å beneath it as cut", "half a plane of Ba, with In at 1.39 Å beneath it as cut"]}, "method": {"name": "r²SCAN on a slab", "program": "dft", "known_error": "In our r²SCAN tests, work functions were 0.2 eV too low on average and up to 0.7 (37 faces of 16 crystals), and five elements' mean surface energies within 21% of measurement; compounds' are untested."}, "notes": ["The surface stress is rough: in our test on one face of a metal, it went from 0.8 to 1.9 N/m with the mesh and the thickness.", "The cut leaves half of one plane on each side, and a face that ends in a whole plane can have very different values.", "The cut breaks 21.2 Ba–In (3.71 to 3.96 Å), 12.7 Ba–Mg (3.96 to 3.99 Å) and 4.2 In–In (2.88 Å) bonds per nm², for the two new faces together.", "The slab's two sides differ, so its energy and stress are their means, and any pair of numbers is in the order of the terminations.", "The slab is bare and stoichiometric. A learned potential (PET-OMat) chose its cut and starting positions, from which r²SCAN relaxed it, with its middle held. A reconstruction may have been missed, and no other thickness was tried."], "caution": "The crystal's structure or ground state is in some doubt; see the notes after the results.", "values": {"mean_surface_energy_J_per_m2": 0.82, "work_function_eV": [2.36, 2.55], "mean_tensile_surface_stress_averaged_over_directions_N_per_m": 0.1, "outer_atoms_move_out_from_slab_middle_A": [{"Ba": -0.32}, {"Ba": -0.35}]}, "structure": {"cell": {"a": 4.857, "c": 12.601}, "sites": [["Ba", "2g", 0, 0.5, 0.2516], ["Mg", "1a", 0, 0, 0], ["Mg", "1b", 0.5, 0.5, 0], ["Mg", "1c", 0.5, 0.5, 0.5], ["In", "1d", 0, 0, 0.5], ["In", "2g", 0, 0.5, 0.6378], ["In", "2g", 0, 0.5, 0.8667]], "relaxed_in": "r²SCAN", "starting_structure": "a calculated one, made by putting other elements into a structure from the Materials Project or the Crystallography Open Database and relaxing it with the learned potential PET-OMat", "slab": {"atoms": 20, "thickness_A": 12.6, "surface_cell": {"a": 4.86, "b": 9.71, "gamma": 90.0}}}, "ground_state": {"method": "r²SCAN", "program": "dft", "energy_above_hull_meV_per_atom": 0, "magnetic_order": "none"}, "notes_on_the_results": {"notes": ["Another cut of this face gives 0.81 J/m², as the mean of its two sides.", "The remaining notes are on the crystal's structure and ground state.", "Learned potentials relaxed some other structures of this formula and put them higher, and DFT didn't calculate them, so one may still be lower."]}, "run_times": {"this_property": ["The learned potential PET-OMat, first guess at the structure, which DFT may not use (10 atoms): 7 s on 4 vCPUs (Intel Xeon).", "The learned potential PET-OMat, screening and relaxations of candidate slabs, 3 runs (at most 112 atoms): from 26 s (1 face) to 3.9 min (13 faces) on 16 vCPUs, summing to 4.8 min.", "r²SCAN relaxation in a fixed cell, 4 runs (cell with vacuum): from 29 s (10 atoms, 64 k-points, 4 steps) to 91 s (40 atoms, 18 k-points, 5 steps) on 16 vCPUs, summing to 3.2 min.", "r²SCAN single point, 7 runs: from 20 s (10 atoms, 864 k-points) to 80 s (20 atoms, 432 k-points) on 16 vCPUs, summing to 6.0 min.", "r²SCAN single point (10 atoms, 144 k-points, cell with vacuum): 72 s on 4 vCPUs (Intel Xeon).", "Together these used 3.8 vCPU-hours.", "These runs were for 4 cuts of its faces together."]}}